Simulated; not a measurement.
{"formula": "C2H8Cl2MnN4O2", "space_group": "Iba2", "property": "Bader charges", "method": {"name": "r²SCAN+rVV10, with Bader's analysis of the density", "program": "our DFT code", "known_error": "In our tests on over 100 crystals, our DFT code's and VASP's mean charges of an element differed by 0.01 e in the median, and by about 0.3 e at most, in perchlorates, where our DFT code's match a calculation with all the electrons."}, "notes": ["A Bader charge is not an oxidation state: in a salt it's usually smaller, and in an alloy it also counts how the atoms share the space.", "Our own script averages the atoms' charges, and gives any maximum of the density on a bond between two like atoms of a non-metal or metalloid to those atoms.", "The remaining notes are on the crystal's structure and ground state.", "Without a U, the gap in r²SCAN+rVV10 of a compound with moments on an open d shell can be several times too narrow.", "r²SCAN+rVV10 can choose the wrong magnetic order, or give one to a crystal that really has none."], "values": {"mean_charges_e": {"Mn": 1.5, "C": 2.04, "O": -1.31, "N": -1.32, "H": 0.48, "Cl": -0.76}, "mean_basin_volumes_Å3": {"Mn": 10.7, "C": 3.8, "O": 14.6, "N": 16.3, "H": 3.0, "Cl": 30.2}}, "structure": {"cell": {"a": 8.901, "b": 12.64, "c": 7.122}, "sites": [["Mn", "4a", 0, 0, 0.0004], ["C", "8c", 0.0717, 0.2411, 0.0105], ["O", "8c", 0.0207, 0.165, 0.5097], ["N", "8c", 0.0352, 0.3323, 0.0955], ["N", "8c", 0.2034, 0.2344, 0.9213], ["H", "8c", 0.0645, 0.3377, 0.6622], ["H", "8c", 0.1064, 0.3947, 0.0983], ["H", "8c", 0.2294, 0.1629, 0.866], ["H", "8c", 0.2117, 0.2133, 0.4453], ["Cl", "8c", 0.2076, 0.0108, 0.2486]], "relaxed_in": "r²SCAN+rVV10", "starting_structure": "a measured one from the Crystallography Open Database"}, "ground_state": {"method": "r²SCAN+rVV10", "program": "our DFT code", "energy_above_hull_meV_per_atom": 25, "magnetic_order": "antiferromagnetic"}, "notes_on_the_results": {"notes": ["The remaining notes are on the crystal's structure and ground state.", "Its volume ends 5% smaller than in the measured structure from which it began. The calculation leaves out thermal and zero-point expansion."]}, "run_times": {"this_property": ["Our DFT code, r²SCAN+rVV10 single point with Bader charges (38 atoms, 128 k-points, spin-polarised): 72 s on 16 vCPUs (AMD EPYC)."]}}